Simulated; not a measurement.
{"material": "monolayer SnS₂ on Au(111)", "family": "contacts to monolayer semiconductors", "design": {"channel": "SnS2", "contact": "Au", "face": null}, "system": "monolayer SnS₂ on Au(111)", "channel": "SnS₂", "contact": "Au", "contact_structure": "fcc", "contact_face": "(111)", "method": "One unstrained sheet on a slab of the contact, relaxed in r²SCAN+rVV10 by our DFT code, with 0.1 eV of Gaussian smearing, from a structure that the learned potential PET-MAD had chosen and relaxed. The free sheet's HSE06 band edges, with spin–orbit shifts from r²SCAN in VASP, are placed by the electrostatic potential at the sheet's innermost atoms. The values are the cells' weighted mean.", "check_against_measurements": {"summary": "Against published spectra of 18 monolayers on clean conductors (such as those of Bruix et al.), hole barriers were 0.20 eV off (root mean square, and 0.64 at worst), and the change from one channel to another 0.13 eV off, while three monolayer transistors' electron barriers (Xing et al. and Liu et al.) were 0.16 to 0.63 eV under the calculated ones. The change from one contact to another is much less sure: in those spectra it was 0.23 eV off, no better than predicting no change (0.20), and in devices, mostly of thicker flakes that were calculated as one sheet, it was 0.34 eV off against 0.42, a gain that rests on one laboratory's series, with only 5 of 14 large calculated changes measured at half their size or more. One more measured contact gave no result, as its relaxation didn't settle. A later comparison, with one spectrum each of MoSSe, WSSe, PtTe₂, phosphorene, arsenene and PbI₂ (such as that of Sakano et al.), was worse: their hole barriers were 0.38 eV off (0.73 for phosphorene), and a change of channel 0.41 eV, against 0.73 for predicting none. Beyond those, only the dichalcogenides of Mo and W, PtSe₂, InSe and GaSe were compared. The other properties, the metallic compounds and most of the other contacts weren't.", "properties": {"electron barrier": {"bar": "missed, with an error of 0.23 eV in a change of contact in spectra, against 0.20 for predicting no change, though it met the bar in devices and, over all the spectra, for a change of channel", "least_change_taken_as_resolved": "0.45 eV"}, "hole barrier": {"bar": "missed, with an error of 0.23 eV in a change of contact in spectra, against 0.20 for predicting no change, though it met the bar in devices and, over all the spectra, for a change of channel", "least_change_taken_as_resolved": "0.45 eV"}}, "failed": {"a barrier's change between two contacts, against spectra": "an error in a change of 0.23 eV, against a bar of 0.40 and 0.20 for predicting no change, though it beat that against devices"}}, "limits": "This is an ideal, clean and static contact to an undoped sheet, unlike a metal that is evaporated straight onto one. The free sheet's edges are moved rigidly, which leaves out the contact's screening of the gap and the mixing of their states. Barriers read from transistors can be far lower. Only pure Fe, Co and Ni have spin, and no charge density wave is looked for, though a contact's free top layer can relax into one. The sheet can shift one thin slab's work function by up to about 0.3 eV.", "caution": "Some of these results are doubtful; see the notes after them.", "definitions": "The electron barrier is the sheet's conduction edge less the Fermi level, and the hole barrier the Fermi level less its valence edge. The spacing is between the two facing planes of atoms. The work of separation parts the two without letting either relax.", "free_sheet": {"structure": "1T", "lattice_A": [3.655, 3.655], "ionisation_energy_eV": 7.399, "electron_affinity_eV": 4.935}, "values": {"electron_barrier_eV": 0.197, "hole_barrier_eV": 2.267, "work_function_of_slab_underside_eV": 5.266, "vacuum_level_change_on_adding_sheet_eV": -0.138, "rigid_work_of_separation_J_per_m2": 0.582, "spacing_between_outer_planes_A": 2.572}, "cells": [{"contact_thickness": "4 planes", "contact_strains": [0.002, 0.002], "area_A2": 138.85, "weight": 0.5, "values": {"electron_barrier_eV": 0.159, "hole_barrier_eV": 2.304, "work_function_of_slab_underside_eV": 5.249, "vacuum_level_change_on_adding_sheet_eV": -0.155, "rigid_work_of_separation_J_per_m2": 0.574, "spacing_between_outer_planes_A": 2.546}, "largest_force_eV_per_A": 0.01, "structure_from_learned_potential": {"cell_A": [[-0.0, 12.662, 0.0], [-10.966, -6.331, 0.0], [0.0, 0.0, 26.966]], "symbols": ["Sn", "S", "S", "Sn", "S", "S", "Sn", "S", "S", "Sn", "S", "S", "Sn", "S", "S", "Sn", "S", "S", "Sn", "S", "S", "Sn", "S", "S", "Sn", "S", "S", "Sn", "S", "S", "Sn", "S", "S", "Sn", "S", "S", "Au", "Au", "Au", "Au", "Au", "Au", "Au", "Au", "Au", "Au", "Au", "Au", "Au", "Au", "Au", "Au", "Au", "Au", "Au", "Au", "Au", "Au", "Au", "Au", "Au", "Au", "Au", "Au", "Au", "Au", "Au", "Au", "Au", "Au", "Au", "Au", "Au", "Au", "Au", "Au", "Au", "Au", "Au", "Au", "Au", "Au", "Au", "Au", "Au", "Au", "Au", "Au", "Au", "Au", "Au", "Au", "Au", "Au", "Au", "Au", "Au", "Au", "Au", "Au", "Au", "Au", "Au", "Au", "Au", "Au", "Au", "Au", "Au", "Au", "Au", "Au"], "positions_A": [[-13.388, 3.089, 18.513], [-13.387, 5.203, 19.959], [-11.587, 4.13, 16.982], [-9.736, 3.083, 18.502], [-9.742, 5.196, 19.954], [-7.918, 4.13, 16.974], [-11.565, 6.266, 18.497], [-11.554, 8.376, 19.953], [-9.734, 7.307, 16.981], [-13.385, 9.429, 18.5], [-13.38, 11.532, 19.966], [-11.549, 10.506, 16.981], [-7.909, 6.239, 18.494], [-7.895, 8.356, 19.951], [-6.048, 7.282, 16.981], [-9.716, 9.422, 18.495], [-9.719, 11.531, 19.959], [-7.889, 10.474, 16.975], [-11.55, 12.587, 18.514], [-11.56, 14.696, 19.966], [-9.75, 13.649, 16.98], [-4.247, 6.244, 18.513], [-4.244, 8.356, 19.965], [-2.412, 7.306, 16.993], [-6.063, 9.409, 18.497], [-6.065, 11.522, 19.956], [-4.238, 10.446, 16.979], [-7.887, 12.58, 18.501], [-7.908, 14.69, 19.958], [-6.074, 13.636, 16.974], [-4.246, 12.592, 18.502], [-4.246, 14.701, 19.958], [-2.424, 13.646, 16.975], [-6.08, 15.741, 18.501], [-6.081, 17.851, 19.958], [-4.229, 16.816, 16.979], [-9.818, -3.67, 14.231], [-6.934, -3.315, 14.246], [-8.659, -1.008, 14.254], [-10.37, 1.321, 14.293], [-5.77, -0.656, 14.255], [-7.495, 1.668, 14.257], [-9.209, 4.009, 14.258], [-2.871, -0.325, 14.258], [-4.617, 2.004, 14.254], [-6.348, 4.347, 14.25], [-8.077, 6.68, 14.233], [0.018, 0.002, 14.239], [-1.733, 2.321, 14.248], [-3.479, 4.666, 14.283], [-5.208, 7.026, 14.284], [-0.587, 4.976, 14.289], [-2.309, 7.336, 14.312], [-4.034, 9.689, 14.288], [-1.122, 10.006, 14.294], [-0.192, 1.666, 11.864], [-8.272, -4.332, 11.864], [-10.004, -1.999, 11.864], [-0.77, 6.664, 11.864], [-7.118, -1.666, 11.864], [-8.849, 0.666, 11.864], [-10.581, 2.999, 11.864], [-4.232, -1.333, 11.864], [-5.964, 1.0, 11.864], [-7.695, 3.332, 11.864], [-9.427, 5.665, 11.864], [-1.347, 11.662, 11.864], [-3.078, 1.333, 11.864], [-4.81, 3.665, 11.864], [-6.541, 5.998, 11.864], [-1.924, 3.998, 11.864], [-3.655, 6.331, 11.864], [-5.387, 8.664, 11.864], [-2.501, 8.997, 11.864], [-1.539, 0.666, 9.454], [-9.619, -5.331, 9.454], [-0.385, 3.332, 9.454], [-2.116, 5.665, 9.454], [-8.465, -2.666, 9.454], [-10.196, -0.333, 9.454], [-0.962, 8.33, 9.454], [-5.579, -2.332, 9.454], [-7.31, 0.0, 9.454], [-9.042, 2.332, 9.454], [-10.773, 4.665, 9.454], [-2.693, 10.663, 9.454], [-4.425, 0.333, 9.454], [-6.156, 2.666, 9.454], [-7.888, 4.998, 9.454], [-3.27, 2.999, 9.454], [-5.002, 5.331, 9.454], [-6.733, 7.664, 9.454], [-3.848, 7.997, 9.454], [-2.886, -0.333, 7.0], [0.0, 0.0, 7.0], [-1.731, 2.332, 7.0], [-3.463, 4.665, 7.0], [-9.811, -3.665, 7.0], [-0.577, 4.998, 7.0], [-2.309, 7.331, 7.0], [-6.926, -3.332, 7.0], [-8.657, -1.0, 7.0], [-10.388, 1.333, 7.0], [-1.154, 9.996, 7.0], [-4.04, 9.663, 7.0], [-5.771, -0.666, 7.0], [-7.503, 1.666, 7.0], [-9.234, 3.998, 7.0], [-4.617, 1.999, 7.0], [-6.348, 4.332, 7.0], [-8.08, 6.664, 7.0], [-5.194, 6.997, 7.0]]}, "structure_after_dft": {"cell_A": [[-0.0, 12.662, 0.0], [-10.966, -6.331, 0.0], [0.0, 0.0, 26.966]], "symbols": ["Sn", "S", "S", "Sn", "S", "S", "Sn", "S", "S", "Sn", "S", "S", "Sn", "S", "S", "Sn", "S", "S", "Sn", "S", "S", "Sn", "S", "S", "Sn", "S", "S", "Sn", "S", "S", "Sn", "S", "S", "Sn", "S", "S", "Au", "Au", "Au", "Au", "Au", "Au", "Au", "Au", "Au", "Au", "Au", "Au", "Au", "Au", "Au", "Au", "Au", "Au", "Au", "Au", "Au", "Au", "Au", "Au", "Au", "Au", "Au", "Au", "Au", "Au", "Au", "Au", "Au", "Au", "Au", "Au", "Au", "Au", "Au", "Au", "Au", "Au", "Au", "Au", "Au", "Au", "Au", "Au", "Au", "Au", "Au", "Au", "Au", "Au", "Au", "Au", "Au", "Au", "Au", "Au", "Au", "Au", "Au", "Au", "Au", "Au", "Au", "Au", "Au", "Au", "Au", "Au", "Au", "Au", "Au", "Au"], "positions_A": [[-13.384, 3.089, 18.361], [-13.387, 5.209, 19.8], [-11.581, 4.13, 16.826], [-9.735, 3.082, 18.344], [-9.738, 5.198, 19.798], [-7.924, 4.143, 16.792], [-11.562, 6.266, 18.334], [-11.553, 8.374, 19.795], [-9.732, 7.309, 16.801], [-13.385, 9.428, 18.334], [-13.381, 11.528, 19.812], [-11.546, 10.504, 16.818], [-7.91, 6.241, 18.33], [-7.894, 8.354, 19.794], [-6.051, 7.29, 16.814], [-9.716, 9.419, 18.333], [-9.713, 11.527, 19.801], [-7.894, 10.464, 16.794], [-11.55, 12.584, 18.36], [-11.556, 14.696, 19.819], [-9.755, 13.649, 16.82], [-4.248, 6.246, 18.352], [-4.247, 8.355, 19.813], [-2.411, 7.308, 16.848], [-6.063, 9.41, 18.337], [-6.063, 11.525, 19.789], [-4.234, 10.439, 16.813], [-7.886, 12.576, 18.328], [-7.902, 14.687, 19.791], [-6.077, 13.635, 16.775], [-4.242, 12.594, 18.324], [-4.248, 14.7, 19.786], [-2.409, 13.643, 16.79], [-6.083, 15.74, 18.321], [-6.081, 17.847, 19.794], [-4.221, 16.824, 16.803], [-9.812, -3.671, 14.232], [-6.94, -3.33, 14.251], [-8.661, -1.001, 14.257], [-10.381, 1.338, 14.289], [-5.777, -0.667, 14.246], [-7.5, 1.67, 14.25], [-9.224, 4.011, 14.266], [-2.883, -0.335, 14.261], [-4.614, 1.996, 14.239], [-6.346, 4.337, 14.248], [-8.081, 6.67, 14.23], [0.007, 0.0, 14.24], [-1.724, 2.32, 14.253], [-3.46, 4.656, 14.289], [-5.203, 7.001, 14.284], [-0.574, 4.987, 14.286], [-2.31, 7.33, 14.28], [-4.051, 9.667, 14.289], [-1.147, 10.003, 14.287], [-0.192, 1.666, 11.9], [-8.272, -4.332, 11.9], [-10.004, -1.999, 11.9], [-0.77, 6.664, 11.9], [-7.118, -1.666, 11.9], [-8.849, 0.666, 11.9], [-10.581, 2.999, 11.9], [-4.232, -1.333, 11.9], [-5.964, 1.0, 11.9], [-7.695, 3.332, 11.9], [-9.427, 5.665, 11.9], [-1.347, 11.662, 11.9], [-3.078, 1.333, 11.9], [-4.81, 3.665, 11.9], [-6.541, 5.998, 11.9], [-1.924, 3.998, 11.9], [-3.655, 6.331, 11.9], [-5.387, 8.664, 11.9], [-2.501, 8.997, 11.9], [-1.539, 0.666, 9.557], [-9.619, -5.331, 9.557], [-0.385, 3.332, 9.557], [-2.116, 5.665, 9.557], [-8.465, -2.666, 9.557], [-10.196, -0.333, 9.557], [-0.962, 8.33, 9.557], [-5.579, -2.332, 9.557], [-7.31, 0.0, 9.557], [-9.042, 2.332, 9.557], [-10.773, 4.665, 9.557], [-2.693, 10.663, 9.557], [-4.425, 0.333, 9.557], [-6.156, 2.666, 9.557], [-7.888, 4.998, 9.557], [-3.27, 2.999, 9.557], [-5.002, 5.331, 9.557], [-6.733, 7.664, 9.557], [-3.848, 7.997, 9.557], [-2.886, -0.333, 7.168], [0.0, 0.0, 7.168], [-1.731, 2.332, 7.168], [-3.463, 4.665, 7.168], [-9.811, -3.665, 7.168], [-0.577, 4.998, 7.168], [-2.309, 7.331, 7.168], [-6.926, -3.332, 7.168], [-8.657, -1.0, 7.168], [-10.388, 1.333, 7.168], [-1.154, 9.996, 7.168], [-4.04, 9.663, 7.168], [-5.771, -0.666, 7.168], [-7.503, 1.666, 7.168], [-9.234, 3.998, 7.168], [-4.617, 1.999, 7.168], [-6.348, 4.332, 7.168], [-8.08, 6.664, 7.168], [-5.194, 6.997, 7.168]]}}, {"contact_thickness": "5 planes", "contact_strains": [0.002, 0.002], "area_A2": 138.85, "weight": 0.5, "values": {"electron_barrier_eV": 0.234, "hole_barrier_eV": 2.229, "work_function_of_slab_underside_eV": 5.284, "vacuum_level_change_on_adding_sheet_eV": -0.121, "rigid_work_of_separation_J_per_m2": 0.591, "spacing_between_outer_planes_A": 2.598}, "largest_force_eV_per_A": 0.01, "structure_from_learned_potential": {"cell_A": [[-0.0, 12.662, 0.0], [-10.966, -6.331, 0.0], [0.0, 0.0, 29.389]], "symbols": ["Sn", "S", "S", "Sn", "S", "S", "Sn", "S", "S", "Sn", "S", "S", "Sn", "S", "S", "Sn", "S", "S", "Sn", "S", "S", "Sn", "S", "S", "Sn", "S", "S", "Sn", "S", "S", "Sn", "S", "S", "Sn", "S", "S", "Au", "Au", "Au", "Au", "Au", "Au", "Au", "Au", "Au", "Au", "Au", "Au", "Au", "Au", "Au", "Au", "Au", "Au", "Au", "Au", "Au", "Au", "Au", "Au", "Au", "Au", "Au", "Au", "Au", "Au", "Au", "Au", "Au", "Au", "Au", "Au", "Au", "Au", "Au", "Au", "Au", "Au", "Au", "Au", "Au", "Au", "Au", "Au", "Au", "Au", "Au", "Au", "Au", "Au", "Au", "Au", "Au", "Au", "Au", "Au", "Au", "Au", "Au", "Au", "Au", "Au", "Au", "Au", "Au", "Au", "Au", "Au", "Au", "Au", "Au", "Au", "Au", "Au", "Au", "Au", "Au", "Au", "Au", "Au", "Au", "Au", "Au", "Au", "Au", "Au", "Au", "Au", "Au", "Au", "Au"], "positions_A": [[-13.385, 3.088, 20.936], [-13.384, 5.204, 22.381], [-11.585, 4.129, 19.404], [-9.734, 3.083, 20.923], [-9.739, 5.196, 22.374], [-7.915, 4.128, 19.395], [-11.562, 6.267, 20.917], [-11.55, 8.376, 22.373], [-9.731, 7.307, 19.401], [-13.381, 9.429, 20.921], [-13.376, 11.531, 22.389], [-11.545, 10.507, 19.402], [-7.906, 6.238, 20.914], [-7.891, 8.354, 22.371], [-6.045, 7.281, 19.402], [-9.711, 9.421, 20.915], [-9.714, 11.53, 22.38], [-7.884, 10.473, 19.395], [-11.545, 12.587, 20.937], [-11.556, 14.696, 22.389], [-9.746, 13.648, 19.402], [-4.243, 6.243, 20.936], [-4.242, 8.355, 22.387], [-2.409, 7.305, 19.417], [-6.06, 9.407, 20.917], [-6.062, 11.52, 22.376], [-4.234, 10.445, 19.401], [-7.883, 12.579, 20.921], [-7.905, 14.689, 22.378], [-6.071, 13.636, 19.395], [-4.242, 12.592, 20.922], [-4.243, 14.7, 22.378], [-2.42, 13.647, 19.396], [-6.077, 15.74, 20.921], [-6.078, 17.85, 22.379], [-4.226, 16.816, 19.4], [-9.818, -3.67, 16.648], [-6.933, -3.314, 16.663], [-8.661, -1.009, 16.671], [-10.371, 1.318, 16.708], [-5.769, -0.656, 16.671], [-7.495, 1.667, 16.673], [-9.207, 4.006, 16.675], [-2.869, -0.327, 16.674], [-4.617, 2.003, 16.67], [-6.347, 4.348, 16.667], [-8.076, 6.68, 16.65], [0.019, 0.0, 16.656], [-1.734, 2.32, 16.665], [-3.479, 4.668, 16.699], [-5.206, 7.028, 16.7], [-0.589, 4.975, 16.705], [-2.308, 7.336, 16.728], [-4.031, 9.689, 16.704], [-1.119, 10.003, 16.71], [-0.192, 1.666, 14.276], [-8.272, -4.332, 14.276], [-10.004, -1.999, 14.276], [-0.77, 6.664, 14.276], [-7.118, -1.666, 14.276], [-8.849, 0.666, 14.276], [-10.581, 2.999, 14.276], [-4.232, -1.333, 14.276], [-5.964, 1.0, 14.276], [-7.695, 3.332, 14.276], [-9.427, 5.665, 14.276], [-1.347, 11.662, 14.276], [-3.078, 1.333, 14.276], [-4.81, 3.665, 14.276], [-6.541, 5.998, 14.276], [-1.924, 3.998, 14.276], [-3.655, 6.331, 14.276], [-5.387, 8.664, 14.276], [-2.501, 8.997, 14.276], [-1.539, 0.666, 11.873], [-9.619, -5.331, 11.873], [-0.385, 3.332, 11.873], [-2.116, 5.665, 11.873], [-8.465, -2.666, 11.873], [-10.196, -0.333, 11.873], [-0.962, 8.33, 11.873], [-5.579, -2.332, 11.873], [-7.31, 0.0, 11.873], [-9.042, 2.332, 11.873], [-10.773, 4.665, 11.873], [-2.693, 10.663, 11.873], [-4.425, 0.333, 11.873], [-6.156, 2.666, 11.873], [-7.888, 4.998, 11.873], [-3.27, 2.999, 11.873], [-5.002, 5.331, 11.873], [-6.733, 7.664, 11.873], [-3.848, 7.997, 11.873], [-2.886, -0.333, 9.459], [0.0, 0.0, 9.459], [-1.731, 2.332, 9.459], [-3.463, 4.665, 9.459], [-9.811, -3.665, 9.459], [-0.577, 4.998, 9.459], [-2.309, 7.331, 9.459], [-6.926, -3.332, 9.459], [-8.657, -1.0, 9.459], [-10.388, 1.333, 9.459], [-1.154, 9.996, 9.459], [-4.04, 9.663, 9.459], [-5.771, -0.666, 9.459], [-7.503, 1.666, 9.459], [-9.234, 3.998, 9.459], [-4.617, 1.999, 9.459], [-6.348, 4.332, 9.459], [-8.08, 6.664, 9.459], [-5.194, 6.997, 9.459], [-4.232, -1.333, 7.0], [-1.347, 11.662, 7.0], [-3.078, 1.333, 7.0], [-4.81, 3.665, 7.0], [-0.192, 1.666, 7.0], [-1.924, 3.998, 7.0], [-3.655, 6.331, 7.0], [-8.272, -4.332, 7.0], [-10.004, -1.999, 7.0], [-0.77, 6.664, 7.0], [-2.501, 8.997, 7.0], [-5.387, 8.664, 7.0], [-7.118, -1.666, 7.0], [-8.849, 0.666, 7.0], [-10.581, 2.999, 7.0], [-5.964, 1.0, 7.0], [-7.695, 3.332, 7.0], [-9.427, 5.665, 7.0], [-6.541, 5.998, 7.0]]}, "structure_after_dft": {"cell_A": [[-0.0, 12.662, 0.0], [-10.966, -6.331, 0.0], [0.0, 0.0, 29.389]], "symbols": ["Sn", "S", "S", "Sn", "S", "S", "Sn", "S", "S", "Sn", "S", "S", "Sn", "S", "S", "Sn", "S", "S", "Sn", "S", "S", "Sn", "S", "S", "Sn", "S", "S", "Sn", "S", "S", "Sn", "S", "S", "Sn", "S", "S", "Au", "Au", "Au", "Au", "Au", "Au", "Au", "Au", "Au", "Au", "Au", "Au", "Au", "Au", "Au", "Au", "Au", "Au", "Au", "Au", "Au", "Au", "Au", "Au", "Au", "Au", "Au", "Au", "Au", "Au", "Au", "Au", "Au", "Au", "Au", "Au", "Au", "Au", "Au", "Au", "Au", "Au", "Au", "Au", "Au", "Au", "Au", "Au", "Au", "Au", "Au", "Au", "Au", "Au", "Au", "Au", "Au", "Au", "Au", "Au", "Au", "Au", "Au", "Au", "Au", "Au", "Au", "Au", "Au", "Au", "Au", "Au", "Au", "Au", "Au", "Au", "Au", "Au", "Au", "Au", "Au", "Au", "Au", "Au", "Au", "Au", "Au", "Au", "Au", "Au", "Au", "Au", "Au", "Au", "Au"], "positions_A": [[-13.383, 3.087, 20.783], [-13.388, 5.205, 22.227], [-11.579, 4.131, 19.258], [-9.734, 3.082, 20.771], [-9.738, 5.194, 22.229], [-7.919, 4.142, 19.234], [-11.56, 6.263, 20.767], [-11.553, 8.374, 22.227], [-9.729, 7.307, 19.246], [-13.382, 9.426, 20.764], [-13.378, 11.528, 22.237], [-11.542, 10.5, 19.253], [-7.907, 6.24, 20.766], [-7.891, 8.353, 22.228], [-6.051, 7.286, 19.252], [-9.714, 9.418, 20.768], [-9.711, 11.529, 22.229], [-7.892, 10.463, 19.237], [-11.548, 12.583, 20.783], [-11.556, 14.694, 22.241], [-9.75, 13.65, 19.25], [-4.246, 6.243, 20.778], [-4.242, 8.353, 22.238], [-2.41, 7.306, 19.272], [-6.062, 9.408, 20.767], [-6.06, 11.523, 22.218], [-4.236, 10.439, 19.246], [-7.885, 12.575, 20.757], [-7.901, 14.686, 22.218], [-6.075, 13.634, 19.217], [-4.241, 12.591, 20.753], [-4.246, 14.698, 22.214], [-2.408, 13.641, 19.232], [-6.08, 15.739, 20.751], [-6.077, 17.844, 22.224], [-4.219, 16.819, 19.239], [-9.813, -3.672, 16.62], [-6.941, -3.33, 16.634], [-8.664, -1.004, 16.639], [-10.38, 1.334, 16.676], [-5.779, -0.667, 16.628], [-7.501, 1.672, 16.631], [-9.223, 4.012, 16.647], [-2.88, -0.336, 16.642], [-4.614, 1.996, 16.623], [-6.347, 4.341, 16.631], [-8.082, 6.673, 16.618], [0.01, 0.001, 16.626], [-1.724, 2.32, 16.635], [-3.464, 4.658, 16.673], [-5.205, 7.006, 16.668], [-0.578, 4.984, 16.671], [-2.311, 7.331, 16.671], [-4.049, 9.67, 16.676], [-1.142, 10.002, 16.674], [-0.192, 1.666, 14.276], [-8.272, -4.332, 14.276], [-10.004, -1.999, 14.276], [-0.77, 6.664, 14.276], [-7.118, -1.666, 14.276], [-8.849, 0.666, 14.276], [-10.581, 2.999, 14.276], [-4.232, -1.333, 14.276], [-5.964, 1.0, 14.276], [-7.695, 3.332, 14.276], [-9.427, 5.665, 14.276], [-1.347, 11.662, 14.276], [-3.078, 1.333, 14.276], [-4.81, 3.665, 14.276], [-6.541, 5.998, 14.276], [-1.924, 3.998, 14.276], [-3.655, 6.331, 14.276], [-5.387, 8.664, 14.276], [-2.501, 8.997, 14.276], [-1.539, 0.666, 11.921], [-9.619, -5.331, 11.921], [-0.385, 3.332, 11.921], [-2.116, 5.665, 11.921], [-8.465, -2.666, 11.921], [-10.196, -0.333, 11.921], [-0.962, 8.33, 11.921], [-5.579, -2.332, 11.921], [-7.31, 0.0, 11.921], [-9.042, 2.332, 11.921], [-10.773, 4.665, 11.921], [-2.693, 10.663, 11.921], [-4.425, 0.333, 11.921], [-6.156, 2.666, 11.921], [-7.888, 4.998, 11.921], [-3.27, 2.999, 11.921], [-5.002, 5.331, 11.921], [-6.733, 7.664, 11.921], [-3.848, 7.997, 11.921], [-2.886, -0.333, 9.563], [0.0, 0.0, 9.563], [-1.731, 2.332, 9.563], [-3.463, 4.665, 9.563], [-9.811, -3.665, 9.563], [-0.577, 4.998, 9.563], [-2.309, 7.331, 9.563], [-6.926, -3.332, 9.563], [-8.657, -1.0, 9.563], [-10.388, 1.333, 9.563], [-1.154, 9.996, 9.563], [-4.04, 9.663, 9.563], [-5.771, -0.666, 9.563], [-7.503, 1.666, 9.563], [-9.234, 3.998, 9.563], [-4.617, 1.999, 9.563], [-6.348, 4.332, 9.563], [-8.08, 6.664, 9.563], [-5.194, 6.997, 9.563], [-4.232, -1.333, 7.166], [-1.347, 11.662, 7.166], [-3.078, 1.333, 7.166], [-4.81, 3.665, 7.166], [-0.192, 1.666, 7.166], [-1.924, 3.998, 7.166], [-3.655, 6.331, 7.166], [-8.272, -4.332, 7.166], [-10.004, -1.999, 7.166], [-0.77, 6.664, 7.166], [-2.501, 8.997, 7.166], [-5.387, 8.664, 7.166], [-7.118, -1.666, 7.166], [-8.849, 0.666, 7.166], [-10.581, 2.999, 7.166], [-5.964, 1.0, 7.166], [-7.695, 3.332, 7.166], [-9.427, 5.665, 7.166], [-6.541, 5.998, 7.166]]}}], "notes_on_the_results": {"notes": ["in the slab's own method the sheet's conduction edge lies at −0.03 eV from the Fermi level, so with 0.1 eV of smearing electrons enter that band and hold the Fermi level there; the electron barrier uses HSE06's edge with its spin–orbit shift, which lies at +0.23 eV from that one", "some of the sheet's atoms lie about a bond's length from the contact's, so mixed states may lie in its gap"]}, "run_times": ["starting structure from the learned potential PET-MAD, 2 runs (112 to 131 atoms): 40 to 48 s each on 16 vCPUs (AMD EPYC).", "r²SCAN+rVV10 relaxation in our DFT code, 2 runs (112 to 131 atoms): 593 to 670 s each on 60 vCPUs (AMD EPYC).", "r²SCAN+rVV10 single point in our DFT code, 2 runs (112 to 131 atoms): 214 to 323 s each on 60 vCPUs (AMD EPYC).", "r²SCAN+rVV10 single points on the whole and its two parts in our DFT code, 2 runs (112 to 131 atoms): 573 to 665 s each on 60 vCPUs (AMD EPYC, Intel Xeon)."]}